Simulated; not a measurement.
{"formula": "ZrNiAs", "space_group": "P-6m2", "property": "plasma frequency and Fermi velocity", "method": {"name": "r²SCAN", "program": "The DFT code and BoltzTraP2 26.3.1", "known_error": "In our tests on 28 metals, its plasma frequencies missed the measured ones by 13% in the median and were mostly too high, most of all in the magnets Fe and FeSn, at 1.7 and 2.6 times the measured."}, "notes": ["BoltzTraP2 interpolated the bands from 330 irreducible k-points. The sums over the Fermi surface are at 300 K, without spin–orbit coupling. The plasma frequency is Drude's, unscreened. All electrons are taken to have one mean free path λ, which isn't calculated. Correlations that make electrons heavier are left out."], "structure": {"cell": {"a": 3.892, "c": 3.652}, "sites": [["Zr", "1a", 0, 0, 0], ["Ni", "1d", "1/3", "2/3", 0.5], ["As", "1f", "2/3", "1/3", 0.5]], "relaxed_in": "r²SCAN", "starting_structure": "a calculated one from the Alexandria database"}, "values": {"plasma_frequency_eV": 4.19, "rms_fermi_velocity_1e5_m_per_s": 4.05, "resistivity_times_mean_free_path_1e-16_ohm_m2": 12.1, "lowest_plasma_frequency_eV": 4.01, "highest_plasma_frequency_eV": 4.52, "resistivity_times_mean_free_path_along_best_axis_1e-16_ohm_m2": 9.75, "resistivity_times_mean_free_path_along_worst_axis_1e-16_ohm_m2": 13.8}, "ground_state": {"method": "r²SCAN", "program": "dft", "energy_above_hull_meV_per_atom": 0, "magnetic_order": "none"}, "notes_on_the_results": {"notes": ["The plasma frequency is 4.01 eV in the ab plane and 4.52 along c, with a root mean square of 4.19. On their own k-mesh, these sums have 0.65 states per eV and atom at the Fermi level.", "The resistivity times λ is 13.8 × 10⁻¹⁶ Ω m² in the ab plane and 9.75 along c, with a harmonic mean of 12.1.", "The remaining notes are on the crystal's structure and ground state.", "The crystal's relaxation began in space group Imm2 with 6 atoms in the primitive cell, and ended within 0.03 Å of the higher symmetry of space group P-6m2."]}, "run_times": {"this_property": ["r²SCAN single point with band energies, 3 runs (3 atoms, 1,100 k-points): from 12 s (bands at 133 k-points) to 22 s (bands at 320 k-points) on 4 vCPUs (Intel Xeon), summing to 47 s.", "BoltzTraP2, band interpolation and Boltzmann transport, 2 runs (3 atoms, 3 bands): 7 s (133 irreducible k-points) and 9 s (330 irreducible k-points) on 4 vCPUs (AMD EPYC).", "Together these used 4.2 vCPU-minutes."]}}